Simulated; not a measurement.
{"reaction": "[Sc(iPr)3]2 → 2 Sc(iPr)3", "what": "Splitting the dimer of triisopropylscandium, in the gas", "ligands": {"iPr": "isopropyl"}, "about": "Each species is calculated as one uncharged molecule in vacuum, in its lowest form found, whatever its form in a real solid, liquid or vapour. Molecules are chosen to fill series, and some have never been made.", "series": ["Splitting the dimer of M(iPr)3, in the gas", "Splitting the dimer of ScZ3, in the gas"], "method": {"program": "The DFT code, in Gaussian basis sets, with all electrons and scalar relativity (X2C).", "structures": "Shapes, conformers and spins were searched with the learned potential OrbMol-v2. The lowest few of each spin were then relaxed in PBE0-D3(BJ), which also gave the harmonic vibrations. That used x2c-TZVPPall on C and H, and the energies' basis on other atoms.", "energies": "Single points on those structures, each with a search for lower electronic states, in x2c-TZVPPall (quadruple zeta from K on) with added diffuse functions, and with no counterpoise correction. Open shells are unrestricted, and so is a singlet where that lowers it. Each species has the spin that is lowest in ωB97M-V, which is the main method. ωB97M(2) is a double hybrid.", "thermal_terms": "An ideal gas at 1 bar, of rigid rotors with PBE0-D3(BJ)'s unscaled harmonic vibrations. The entropy of modes under about 100 cm⁻¹ is damped by Grimme's formula. Only one conformer counts, so entropies and free energies of floppy molecules are rough. All the methods share these terms, and the spin–orbit shift.", "charges_and_bond_orders": "Intrinsic charges and spin populations come from the DFT code's own form of intrinsic atomic orbitals, and bond orders are Wiberg–Mayer indices in similar orbitals.", "spin_orbit_coupling": "Only degenerate radicals' first-order lowering is counted, from their PBE0 orbitals, or for a free atom from the DFT code's built-in PBE atom."}, "check_against_measurements": "This reaction counts as unchecked, as the check had too few cases like it. On 20 measured enthalpies of splitting dimers (halides of Li, Na, K, Al, Ga, In, Sn and Fe, and Al2Me6), ωB97M-V is off by a mean of 5 kJ/mol (3.1%), and passes the marks that were set beforehand.", "check_of_the_search": "Of 139 random reactions that were searched again, with 2.5 times the effort and other random starts, 0 of 263 species and 2 of 32 saddles came out over 4 kJ/mol lower. The largest fall in a barrier was 41 kJ/mol (13%). The reaction enthalpies moved by a mean of 0.1 kJ/mol (0.04%). That leaves out 1 whose repeat hadn't ended.", "products_less_reactants": {"enthalpy_at_298_K_kJ_per_mol": {"ωB97M-V": 189.1, "PBE0-D3(BJ)": 191.6, "r²SCAN-D4": 173.9, "ωB97M(2)": 200.4}, "agreement": "The 4 values agree on its sign. They span 27 kJ/mol, or 14% of ωB97M-V's.", "its_parts_kJ_per_mol": {"ωB97M-V electronic energy": 202.9, "spin–orbit shift": 0.0, "PBE0-D3(BJ) zero-point energy": -13.7, "heating to 298 K": -0.1}, "PBE0-D3(BJ)_entropy_at_298_K_J_per_mol_K": 225, "ωB97M-V_Gibbs_energy_at_1_bar_kJ_per_mol": {"298 K": 122, "500 K": 75, "700 K": 30}, "D3(BJ)_dispersion's_part_of_PBE0's_value_kJ_per_mol": 52.5}, "ceilings_on_the_rate": {"method": "A rough ceiling, as no path was searched: the equilibrium constant, times the rate at which the two products would rejoin if every collision of hard spheres 5 Å across did so, and at most kT/h. A barrier to rejoining, a change of spin or the need to line up makes the real rate lower, perhaps by powers of ten. It's the forward rate alone, in the high-pressure limit, so a small molecule at a reactor's pressure can be far slower, and a surface far faster. The rates aren't checked against measurements, and an error of 10 kJ/mol changes one 8-fold at 300 °C. The methods share their entropies, whose error can be tenfold too, and isn't in the spread.", "200 °C": {"log10_of_the_rate_per_s": {"ωB97M-V": 0.3, "PBE0-D3(BJ)": 0.0, "r²SCAN-D4": 2.0, "ωB97M(2)": -0.9}, "spread_across_methods_in_powers_of_ten": 2.9, "in_ωB97M-V": {"set_by": "the products' parting", "ΔH_kJ_per_mol": 187, "log10_of_the_prefactor_of_exp(−ΔH/RT)_per_s": 21.0}}, "300 °C": {"log10_of_the_rate_per_s": {"ωB97M-V": 3.9, "PBE0-D3(BJ)": 3.7, "r²SCAN-D4": 5.3, "ωB97M(2)": 2.9}, "spread_across_methods_in_powers_of_ten": 2.4, "in_ωB97M-V": {"set_by": "the products' parting", "ΔH_kJ_per_mol": 186, "log10_of_the_prefactor_of_exp(−ΔH/RT)_per_s": 20.9}}, "400 °C": {"log10_of_the_rate_per_s": {"ωB97M-V": 6.5, "PBE0-D3(BJ)": 6.3, "r²SCAN-D4": 7.6, "ωB97M(2)": 5.6}, "spread_across_methods_in_powers_of_ten": 2.1, "in_ωB97M-V": {"set_by": "the products' parting", "ΔH_kJ_per_mol": 185, "log10_of_the_prefactor_of_exp(−ΔH/RT)_per_s": 20.8}}}, "species": [{"species": "[Sc(iPr)3]2", "name": "triisopropylscandium dimer", "formula": "C18H42Sc2", "spin": "singlet", "starts_relaxed": {"by the learned potential": 88, "by DFT, until clearly higher": 4}, "in_PBE0-D3(BJ)": {"bonds_to_the_centre": [{"ligand": "iPr", "count": 4, "distances_Å": {"Sc–C": 2.208}, "bond_order": 0.73, "relaxed_force_constant_N_per_m": 141, "ligand's_intrinsic_charge_e": -0.45}, {"ligand": "iPr", "count": 2, "binds": "bridging", "distances_Å": {"Sc–C": [2.304, 2.381]}, "sum_of_those_bonds'_orders": 0.79, "ligand's_intrinsic_charge_e": -0.32}], "angles_degrees": {"C–Sc–C": [97, 101, 110, 112, 113, 122]}, "distance_between_the_centres_Å": 3.073, "bond_order_between_the_centres": 0.11, "centre's_charge_e": {"intrinsic": 1.23, "Bader": 1.83}, "dipole_moment_D": 0.36, "highest_filled_level_eV": -5.66, "orbital_gap_eV": 5.06, "zero_point_energy_kJ_per_mol": 1446.0, "entropy_at_298_K_J_per_mol_K": 847, "strongest_harmonic_infrared_bands_[cm⁻¹,km/mol]": [[461, 131], [2981, 695], [3024, 149], [3041, 334], [3074, 133]], "atoms_Å": "Sc 0.000 0.000 0.000; C -2.026 0.437 2.419; C -1.103 -0.610 1.813; C -1.854 -1.905 1.522; H -2.529 0.082 3.331; H -1.499 1.358 2.690; H -2.822 0.726 1.723; H -0.311 -0.844 2.543; H -1.210 -2.677 1.088; H -2.681 -1.744 0.820; H -2.303 -2.343 2.426; C -2.686 0.765 -2.544; C -1.708 0.172 -1.537; C -1.265 -1.212 -2.002; H -2.251 0.800 -3.548; H -3.026 1.784 -2.289; H -3.610 0.184 -2.622; H -2.266 0.058 -0.586; H -0.840 -1.160 -3.006; H -2.087 -1.935 -2.017; H -0.479 -1.694 -1.388; C 2.406 -0.763 -1.538; C 1.726 -1.348 -0.307; C 1.656 -2.863 -0.372; H 2.445 0.336 -1.530; H 3.445 -1.099 -1.664; H 1.878 -1.046 -2.456; H 2.326 -1.078 0.579; H 2.646 -3.329 -0.476; H 1.193 -3.290 0.522; H 1.069 -3.205 -1.232; Sc -0.837 2.377 -1.759; C -3.168 3.549 0.058; C -2.270 3.926 -1.111; C -1.508 5.216 -0.827; H -3.874 4.348 0.326; H -3.768 2.655 -0.142; H -2.586 3.339 0.962; H -2.903 4.104 -1.997; H -0.854 5.511 -1.655; H -0.876 5.124 0.064; H -2.178 6.068 -0.639; C 1.379 1.785 1.246; C 0.608 2.302 0.037; C 1.515 3.186 -0.814; H 2.286 1.252 0.941; H 0.792 1.109 1.892; H 1.698 2.589 1.915; H -0.215 2.930 0.435; H 2.417 2.641 -1.102; H 1.821 4.100 -0.296; H 1.081 3.536 -1.770; C 0.771 1.653 -4.136; C -0.145 2.826 -3.810; C 0.453 4.147 -4.259; H 0.372 0.686 -3.800; H 0.968 1.540 -5.211; H 1.749 1.769 -3.654; H -1.093 2.685 -4.358; H 0.676 4.167 -5.336; H -0.213 4.989 -4.054; H 1.401 4.356 -3.750"}}, {"species": "Sc(iPr)3", "name": "triisopropylscandium", "formula": "C9H21Sc", "spin": "singlet", "starts_relaxed": {"by the learned potential": 32, "by DFT, until clearly higher": 2}, "in_PBE0-D3(BJ)": {"bonds_to_the_centre": [{"ligand": "iPr", "count": 3, "distances_Å": {"Sc–C": 2.183}, "bond_order": 0.7, "relaxed_force_constant_N_per_m": 162, "ligand's_intrinsic_charge_e": -0.43}], "angles_degrees": {"C–Sc–C": [118, 119, 122]}, "centre's_charge_e": {"intrinsic": 1.26, "Bader": 1.81}, "dipole_moment_D": 0.89, "highest_filled_level_eV": -5.6, "orbital_gap_eV": 4.92, "zero_point_energy_kJ_per_mol": 716.2, "entropy_at_298_K_J_per_mol_K": 536, "strongest_harmonic_infrared_bands_[cm⁻¹,km/mol]": [[522, 99], [2739, 97], [2972, 277], [3001, 103], [3012, 171]], "atoms_Å": "Sc 0.000 0.000 0.000; C -0.821 -0.705 2.877; C 0.114 0.256 2.165; C -0.553 1.598 1.909; H -1.705 -0.944 2.270; H -1.210 -0.305 3.826; H -0.326 -1.652 3.102; H 1.045 0.395 2.716; H 0.161 2.399 1.697; H -1.268 1.576 1.042; H -1.204 1.945 2.721; C -0.740 -2.366 -0.457; C -1.650 -1.189 -0.789; C -1.817 -1.020 -2.289; H -0.892 -3.249 -1.089; H -0.828 -2.686 0.585; H 0.345 -2.141 -0.632; H -2.612 -1.306 -0.288; H -0.862 -0.805 -2.787; H -2.493 -0.195 -2.528; H -2.213 -1.919 -2.783; C 0.825 1.653 -1.787; C 1.671 0.486 -1.308; C 2.789 0.932 -0.384; H 0.275 1.424 -2.702; H 1.384 2.584 -1.947; H 0.040 1.987 -1.053; H 2.038 -0.092 -2.154; H 3.418 1.725 -0.815; H 3.445 0.100 -0.118; H 2.411 1.338 0.567"}}], "notes_on_the_results": {"remarks": ["The dimer is bridged by 2 iPr."]}, "run_times": ["search over shapes, conformers and spins, with the learned potential OrbMol-v2, 2 runs (31 to 62 atoms): 280 to 2,199 s each on 4 vCPUs (AMD EPYC).", "PBE0-D3(BJ) relaxations and vibrations, in the DFT code (62 atoms): 2,081 s on 32 vCPUs (AMD EPYC).", "single points in four functionals, with PBE0's charges and bond orders, in the DFT code (62 atoms): 646 s on 32 vCPUs (AMD EPYC).", "PBE0-D3(BJ) relaxations and vibrations, in the DFT code (31 atoms): 317 s on 16 vCPUs (Intel Xeon).", "single points in four functionals, with PBE0's charges and bond orders, in the DFT code (31 atoms): 158 s on 16 vCPUs (AMD EPYC)."]}